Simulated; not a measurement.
{"material": "A free film of monoclinic (P2₁/c) ZrO2 with (111) faces, 5 layers of cations thick, at its crystal's own lattice, with 1 × (O replaced by 2 Cl) on each face of the cell", "series": ["A free film of monoclinic (P2₁/c) ZrO2 with (111) faces, 5 layers of cations thick, at its crystal's own lattice, with both faces ended alike. What changes is the ending.", "A free film of a compound in the phase monoclinic (P2₁/c) with (111) faces, 5 layers of cations thick, at its crystal's own lattice, with 1 × (O replaced by 2 Cl) on each face of the cell. What changes is the compound.", "A free film of ZrO2 with faces that come from the fluorite cube's {111}, 5 layers of cations thick, at its crystal's own lattice, with 1 × (O replaced by 2 Cl) on each face of the cell. What changes is the phase and its face."], "method": "Plane-wave PAW DFT in VASP 6.6.1, with static nuclei and a 600 eV cutoff, on a neutral periodic film of Zr20O38Cl4 with 14 Å of vacuum and a dipole correction. It was cut from the crystal's r²SCAN+rVV10 structure (indexed on a cell of 5.130, 5.234 and 5.291 Å at 90.0°, 99.1° and 90.0°), with a face of 7.328 × 7.442 Å at 115.0°. Energies are on a 1×2 k-mesh that is shifted off Γ. Levels are on a 2×2 one with Γ, which can miss a band's edge, and so are HSE06's energies, as differences from r²SCAN+rVV10's. One-shot HSE06 is HSE06's energy and levels on r²SCAN+rVV10's orbitals, without self-consistency. There is no vibrational energy, substrate or electrode. The learned potential PET-MAD, with an electrostatic term of ours, relaxed 429 arrangements of a face on 1 cut of the crystal, with the inside held, and then 45 whole films. It also relaxed 7 starts made from the forms that like films take at another thickness or strain, in a smaller cell or in a like compound, or with one of its own faces on both sides. With steps from PET-MAD, r²SCAN+rVV10 relaxed 3 structures, and this is the lowest that keeps the phase. The others ended +0.00 and +0.07 eV from it. No larger cell was searched, and no other phase unless this film or a like one fell into it. Every atom was free, with no symmetry. The other functionals' values are single points on that structure and on its crystal's. By our own marks, a film keeps its phase if at most a twentieth of its middle layers' bonds break, as few are new, and as vectors they lie within 0.42 Å of the crystal's on average. A bond that moves by over 1.2 Å counts as broken.", "known_errors": ["We have no measured energy for this sort of ending.", "The crystals' ionisation energies in HSE06, one-shot or self-consistent, against 9 from photoemission on oxides and GaN: 7% off on average (our mark is 10%), and 3 are too large in size; the changes between them are 71% off (mark 50%), and 24 of 27 go the right way. This missed our marks.", "A search with twice the effort, from another seed, found a lower form, by over 0.02 J/m², in 3 of 34 films with an ending or moved ions that keep their phase. The largest gain was 0.09 J/m², or 8% of their mean surface energy.", "The records give the forms so found, but a film with no such start may have missed as much.", "In PBEsol, Quantum ESPRESSO's energies for each area differ from VASP's by 1.1% on average, in 82 of our bare films.", "On average over the 319 of our bare ZrO2 films that had both, one-shot HSE06 differs from self-consistent HSE06 by 0.2% in the energy for each area, +0.05 eV (+0.6%) in the ionisation energy and +0.12 eV (+2.4%) in the gap."], "thickness_at_the_crystal's_density_nm": 1.42, "r²SCAN+rVV10_phase": "Of the 56 bonds that its middle has as cut, it has broken 0, and it has made 0 new. As vectors they lie 0.05 Å from the crystal's. The coordination there is 6.7. So it keeps its phase.", "energies": {"about": "The film's energy over that of its crystal and the gases, for the area of its two faces, so it's their mean. The cell takes up 4 HCl and gives off 2 H2O, as free molecules at 0 K.", "surface_energy_J_per_m2": {"r²SCAN+rVV10": 1.0, "r²SCAN": 0.854, "PBEsol": 0.822, "LDA": 0.956, "one-shot HSE06": 0.794, "spread_as_percent_of_the_main_value": 21}, "the_compound's_usual_phase": "monoclinic (P2₁/c)", "the_film's_energy_over_that_phase's_crystal_and_the_gases_meV_per_cation": {"r²SCAN+rVV10": 308.5, "r²SCAN": 263.4, "PBEsol": 253.5, "LDA": 294.9, "one-shot HSE06": 245.0}, "coverage": "2.02 × (O replaced by 2 Cl) per nm²", "energy_of_the_change_from_the_bare_film_eV": {"for": "each (O replaced by 2 Cl)", "r²SCAN+rVV10": -1.739, "r²SCAN": -1.5, "PBEsol": -1.422, "LDA": -1.736, "one-shot HSE06": -1.382, "methods_agree_on_the_sign": "yes"}}, "r²SCAN+rVV10_stress": {"about": "The film's stress beyond its crystal's, as the mean of its two faces. It's positive where a face would shrink, and x is along the cell's first axis."}, "levels_eV": {"about_the_edges": "Against the vacuum beside each face. The film's own edges are its last filled and first empty levels, wherever in the film they lie. The crystal's edges are those of the bulk, placed by the mean potential at the middle layers' cations, so they leave out surface states and confinement.", "the_film's_own_edges": {"r²SCAN+rVV10": {"top": {"ionisation_energy": 7.55, "electron_affinity": 3.91}, "bottom": {"ionisation_energy": 7.92, "electron_affinity": 4.28}, "gap": 3.64}, "one-shot HSE06": {"top": {"ionisation_energy": 8.2, "electron_affinity": 3.47}, "bottom": {"ionisation_energy": 8.58, "electron_affinity": 3.84}, "gap": 4.74}}, "the_crystal's_edges": {"r²SCAN+rVV10": {"top": {"ionisation_energy": 8.21, "electron_affinity": 4.06}, "bottom": {"ionisation_energy": 8.58, "electron_affinity": 4.43}, "gap": 4.15}, "one-shot HSE06": {"top": {"ionisation_energy": 8.94, "electron_affinity": 3.63}, "bottom": {"ionisation_energy": 9.31, "electron_affinity": 4.0}, "gap": 5.31}}, "change_in_the_crystal's_ionisation_energy_from_the_bare_film_as_the_faces'_mean": {"r²SCAN+rVV10": 1.19, "one-shot HSE06": 1.19, "methods_agree_on_the_sign": "yes"}}, "r²SCAN+rVV10_structure": {"about": "Coordinations are Hoppe's effective ones, with their weighted bond lengths. An anion's charge is Bader's, with its hydrogens'. A face's anions are those down to 1.2 Å under its outer layer of cations.", "space_group_within_0.05_A": "P1", "its_cut_leaves_two_like_faces": true, "the_crystal": {"coordination": 6.7, "bond_A": 2.143, "bader_charge_e": 2.67, "anions": ["4 O on 3 cations at 2.10 Å, -1.31 e", "4 O on 4 cations at 2.21 Å, -1.36 e"]}, "layers_of_cations_from_the_top": {"coordination": [5.9, 6.7, 6.7, 6.6, 5.8], "bond_A": [2.173, 2.146, 2.142, 2.138, 2.158], "bader_charge_e": [2.63, 2.67, 2.67, 2.67, 2.62]}, "spacings_between_them_A": [2.837, 2.84, 2.849, 2.841], "their_changes_from_the_crystal's_percent": [0.0, 0.0, 0.4, 0.1], "each_face's_anions_and_any_foreign_ones_inside": {"top": ["1 Cl on 1 cation at 2.47 Å, -0.68 e", "1 Cl on 2 cations at 2.62 Å, -0.68 e", "1 O on 2 cations at 1.98 Å, -1.24 e", "3 O on 3 cations at 2.16 Å, -1.33 e", "2 O on 4 cations at 2.20 Å, -1.35 e"], "bottom": ["1 Cl on 1 cation at 2.41 Å, -0.64 e", "1 Cl on 2 cations at 2.63 Å, -0.71 e", "1 O on 2 cations at 1.97 Å, -1.20 e", "4 O on 3 cations at 2.12 Å, -1.30 e", "2 O on 4 cations at 2.20 Å, -1.35 e"]}, "cell_A": [[7.328, 0.0, 0.0], [-3.15, 6.743, 0.0], [0.0, 0.0, 29.6]], "fractional_positions": {"Cl": "0.2810 0.2189 0.7643; 0.4601 0.6960 0.7608; 0.0455 0.2500 0.2648; 0.8137 0.6412 0.2357", "O": "0.9832 0.3699 0.7246; 0.5585 0.0734 0.7158; 0.9472 0.8409 0.7144; 0.1922 0.6931 0.6789; 0.5716 0.5056 0.6768; 0.1477 0.1790 0.6691; 0.8126 0.2898 0.6507; 0.6952 0.9083 0.6432; 0.3529 0.0150 0.6316; 0.9022 0.6676 0.6261; 0.3012 0.5038 0.6208; 0.5413 0.3383 0.5838; 0.9407 0.1625 0.5757; 0.4886 0.8228 0.5703; 0.1503 0.9330 0.5602; 0.0527 0.5586 0.5468; 0.7179 0.6710 0.5381; 0.2670 0.3253 0.5300; 0.6661 0.1612 0.5232; 0.9044 0.9919 0.4874; 0.3044 0.8320 0.4828; 0.8523 0.4850 0.4734; 0.5077 0.5900 0.4656; 0.4266 0.2255 0.4504; 0.0769 0.3244 0.4404; 0.6266 0.9669 0.4330; 0.0299 0.8196 0.4273; 0.2607 0.6510 0.3913; 0.6666 0.5084 0.3849; 0.2202 0.1481 0.3785; 0.8572 0.2394 0.3701; 0.4436 0.9846 0.3499; 0.8280 0.8983 0.3482; 0.9795 0.6106 0.3342; 0.3859 0.4805 0.3291; 0.6048 0.2924 0.2976; 0.5676 0.8149 0.2866; 0.2293 0.9134 0.2794", "Zr": "0.2691 0.9898 0.7001; 0.8200 0.0733 0.7001; 0.2820 0.4711 0.6980; 0.8599 0.5476 0.6915; 0.6218 0.6473 0.6081; 0.1889 0.7191 0.6030; 0.6601 0.1246 0.5986; 0.2184 0.1929 0.5967; 0.9892 0.3038 0.5099; 0.5528 0.3788 0.5087; 0.0164 0.7758 0.5029; 0.5840 0.8473 0.5011; 0.3506 0.9645 0.4178; 0.9135 0.0331 0.4113; 0.3830 0.4422 0.4063; 0.9382 0.5064 0.4023; 0.2777 0.7105 0.3169; 0.7069 0.6223 0.3131; 0.7234 0.0877 0.3127; 0.3109 0.1613 0.3112"}}, "run_times": ["a crystal's r²SCAN+rVV10 relaxation in VASP, with steps from PET-MAD (12 atoms): 274 s on 16 vCPUs (AMD EPYC).", "a search of the faces with the learned potential PET-MAD, 5 runs (60 to 62 atoms): 158 to 366 s each on 16 vCPUs (AMD EPYC, Intel Xeon).", "a film's r²SCAN+rVV10 relaxation in VASP, with steps from PET-MAD, 4 runs (60 to 62 atoms): 709 to 1,137 s each on 16 vCPUs (AMD EPYC, Intel Xeon).", "relaxations with the learned potential PET-MAD, 5 runs (60 to 62 atoms): 26 to 50 s each on 8 vCPUs (AMD EPYC).", "a film's single points in VASP, in r²SCAN+rVV10, r²SCAN, PBEsol and the LDA, with Bader's charges by critic2, 2 runs (60 to 62 atoms): 962 to 1,401 s each on 16 vCPUs (AMD EPYC, Intel Xeon).", "a film's one-shot HSE06 single point in VASP, after one in r²SCAN+rVV10 (62 atoms): 1,239 s on 32 vCPUs (AMD EPYC).", "a crystal's single points in VASP, in r²SCAN+rVV10, r²SCAN, PBEsol and the LDA, with Bader's charges by critic2 (12 atoms): 274 s on 8 vCPUs (AMD EPYC).", "a crystal's one-shot HSE06 single point in VASP, after one in r²SCAN+rVV10, 2 runs (12 atoms): 165 to 197 s each on 8 vCPUs (AMD EPYC, Intel Xeon).", "a crystal's single points in VASP, in r²SCAN+rVV10, r²SCAN, PBEsol and the LDA, with Bader's charges by critic2 (12 atoms): 179 s on 16 vCPUs (AMD EPYC).", "a film's one-shot HSE06 single point in VASP, after one in r²SCAN+rVV10 (60 atoms): 1,140 s on 16 vCPUs (AMD EPYC).", "a molecule's r²SCAN+rVV10 relaxation in VASP, and its single points in the other functionals, 2 runs (2 to 3 atoms): 239 to 457 s each on 16 vCPUs (AMD EPYC)."]}